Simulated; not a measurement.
{"formula": "Hf4In2CN", "space_group": "P-3m1", "property": "Bader charges", "method": {"name": "r²SCAN, with Bader's analysis of the density", "program": "our DFT code", "known_error": "In our tests on over 100 crystals, our DFT code's and VASP's mean charges of an element differed by 0.01 e in the median, and by about 0.3 e at most, in perchlorates, where our DFT code's match a calculation with all the electrons."}, "notes": ["Sites are numbered by element in the order of the structure's list, and are given only where an element's atoms differ by 0.05 e or more.", "A Bader charge is not an oxidation state: in a salt it's usually smaller, and in an alloy it also counts how the atoms share the space.", "Our own script averages the atoms' charges, and gives any maximum of the density on a bond between two like atoms of a non-metal or metalloid to those atoms.", "Electrons between the atoms, as in an electride, count as an atom's unless the density has a maximum there.", "The values leave out spin–orbit coupling."], "values": {"mean_charges_e": {"Hf": 1.55, "In": -0.93, "C": -2.29, "N": -2.04}, "charges_of_unlike_sites_e": {"Hf1": 1.6, "Hf2": 1.49}, "mean_basin_volumes_Å3": {"Hf": 14.4, "In": 26.7, "C": 13.9, "N": 12.3}}, "structure": {"cell": {"a": 3.281, "c": 14.72}, "sites": [["Hf", "2d", "1/3", "2/3", 0.0836], ["Hf", "2d", "1/3", "2/3", 0.4172], ["In", "2d", "1/3", "2/3", 0.7485], ["C", "1a", 0, 0, 0], ["N", "1b", 0, 0, 0.5]], "relaxed_in": "r²SCAN", "starting_structure": "a calculated one from the Open Quantum Materials Database"}, "ground_state": {"method": "r²SCAN", "program": "our DFT code", "energy_above_hull_meV_per_atom": 3, "magnetic_order": "none"}, "run_times": {"this_property": ["Our DFT code, r²SCAN single point with Bader charges (8 atoms, 900 k-points): 38 s on 4 vCPUs (AMD EPYC)."]}}